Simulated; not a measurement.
{"formula": "ZnMnGeO4", "space_group": "Pnma", "property": "effective masses", "method": {"name": "r²SCAN+U without spin–orbit coupling or phonons, as the bare bands' conductivity masses, averaged over each edge's carriers at 300 K", "program": "The DFT code and BoltzTraP2 26.3.1"}, "notes": ["A carrier's mass is the harmonic mean over directions.", "The distance to the next band is the least at one k-point, among the states within 0.1 eV of the edge.", "The moments are held in their order, which a real crystal may have lost at 300 K. Another order, even of nearly the same energy, can halve or double a heavy mass.", "These masses can depend strongly on the U, and with the same U two codes differed by a quarter in one of our tests. Real carriers in such a crystal may hop as small polarons, which are left out.", "Coordinates of k are in the reciprocal axes of the conventional cell.", "The remaining notes are on the crystal's structure and ground state.", "In our tests on oxides of divalent Mn or Ni, the gap in r²SCAN with a U was mostly too narrow, by up to 1.8 eV.", "r²SCAN+U can choose the wrong magnetic order, or give one to a crystal that really has none."], "caution": "Some of these results are doubtful; see the notes after them.", "structure": {"cell": {"a": 10.696, "b": 6.187, "c": 4.971}, "sites": [["Zn", "4a", 0, 0, 0], ["Mn", "4c", 0.2231, 0.25, 0.489], ["Ge", "4c", 0.4094, 0.25, 0.9307], ["O", "4c", 0.0577, 0.25, 0.7363], ["O", "4c", 0.4115, 0.25, 0.2805], ["O", "8d", 0.1596, 0.5255, 0.2686]], "relaxed_in": "r²SCAN+U (U = 1.7 eV on Mn)", "starting_structure": "a calculated one from the Materials Project"}, "values": {"electron_mass_mₑ": 0.34, "electron_masses_by_direction_mₑ": {"along c": 0.31, "along b": 0.34, "along a": 0.37}, "electron_density_of_states_mass_mₑ": 0.33, "effective_density_of_conduction_states_at_300_K_per_cm3": 4.8e+18, "conduction_bottom_at": "Γ", "distance_to_the_next_conduction_band_of_its_spin_eV": 1.48, "hole_mass_mₑ": 21, "hole_masses_by_direction_mₑ": {"along b": 14, "along c": 24, "along a": 31}, "hole_density_of_states_mass_mₑ": 16, "effective_density_of_valence_states_at_300_K_per_cm3": 1.7e+21, "valence_top_at": "zone-boundary point k = (0.5, 0.5, 0)", "distance_to_the_next_valence_band_of_its_spin_eV": 0.0}, "ground_state": {"method": "r²SCAN+U", "program": "dft", "energy_above_hull_meV_per_atom": 23, "magnetic_order": "antiferromagnetic"}, "notes_on_the_results": {"notes": ["Two bands of one spin meet at the valence top."], "on_the_method": {"known_error": "We have no test on magnets or on bands as narrow as its holes', whose masses depend strongly on the functional and the U, and whose real carriers often hop as small polarons."}}, "run_times": {"this_property": ["r²SCAN+U single point with band energies, 7 runs (28 atoms, 120 k-points, spin-polarised): from 28 s (bands at 1 k-point) to 2.8 min (bands at 169 k-points) on 16 vCPUs (AMD EPYC), summing to 10 min.", "BoltzTraP2, band interpolation and Boltzmann transport (28 atoms, 10 bands, 338 irreducible k-points): 12 s on 4 vCPUs (AMD EPYC).", "Together these used 2.8 vCPU-hours."]}}